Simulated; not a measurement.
{"formula": "MgTe", "space_group": "P6_3/mmc", "property": "point defect", "of": {"defect": "Sc on Mg's site"}, "method": {"name": "HSE06 supercell at one k-point, with the atoms held where r²SCAN+rVV10 left them after a search in PBEsol, and corrected for its size", "program": "VASP 6.6.1, with our DFT code for the band gap and the permittivities, and pydefect 0.10.1 for the correction", "known_error": "Twenty donors' levels were 0.13 eV from measured ones on average, but the eight deeper than 0.1 eV were 0.3 off and the worst 1.2."}, "notes": ["Charges from +1 to −1 were calculated, in a supercell of 48 atoms whose images lie 10.8 Å apart. There, at one mean-value k-point, away from Γ, VASP relaxed nine defect structures with PBEsol, and then, with r²SCAN+rVV10, the best at each charge that the defect held. A relaxation stops, often at its first step in the second functional, once it is predicted to gain under 4 meV more in the first or 8 meV in the second, and that gain is counted. One that runs out of steps may have up to 50 meV left. The size correction (after Kumagai and Oba) uses a static permittivity of 16.5 to 19.9 by axis.", "Only the nearest neighbours are listed, so longer bonds may be left out.", "A shallow level's depth isn't the hybrid's own, since the model takes its mass and permittivity from the study in r²SCAN.", "The remaining notes are on the crystal's structure and ground state.", "The gap in r²SCAN+rVV10 is typically 20 to 30% too narrow, by our tests.", "With spin–orbit coupling a gap in r²SCAN+rVV10 is usually too narrow, so it needn't be nearer the real one than the gap without."], "caution": "Some of these results are doubtful; see the notes after them.", "structure": {"cell": {"a": 4.191, "c": 6.839}, "sites": [["Mg", "2a", 0, 0, 0], ["Te", "2c", "1/3", "2/3", 0.25]], "relaxed_in": "r²SCAN+rVV10", "starting_structure": "a calculated one from the Open Quantum Materials Database"}, "values": {"host_band_gap_eV": 1.51, "stable_charges": [1, 0], "transition_levels": [{"charges": "+1/0", "above_valence_band_eV": 1.5, "below_conduction_band_eV": 0.01, "kind": "shallow donor"}]}, "ground_state": {"method": "r²SCAN+rVV10", "program": "our DFT code", "energy_above_hull_meV_per_atom": 23, "magnetic_order": "none"}, "notes_on_the_results": {"notes": ["VASP then ran HSE06 on two of the defect's structures and on the perfect cell, with the atoms held. Those are the states that were stable in r²SCAN or might become so, and the hybrid hasn't tested any other charge. The valence-band top is the perfect cell's highest level, moved by r²SCAN's step from its k-point to the true top, and the gap of 1.5 eV is HSE06's by our DFT code. These values leave out spin–orbit coupling, which narrows the ground state's gap by 0.25 eV.", "As the Fermi level rises through the gap, the defect's charge goes from +1 to 0. (+1/0) is shallow: no deeper state of its electron was found, and a hydrogen-like model with a calculated band mass of 0.29 free-electron masses binds it by roughly 0.013 eV. No negative state was found to be stable in the gap.", "Counting from the valence-band top, the study from r²SCAN+rVV10's energies, in the same gap, has (+1/0) shallow, about 0.013 eV from the conduction-band bottom by a hydrogen-like model.", "At a charge of +1, it has 6 Te at 2.93 Å and 2 Mg at 3.47 Å, where Mg had 6 Te at 2.96 Å and 2 Mg at 3.42 Å.", "Where Sc has a partly filled d or f shell, its levels are less sure, since its structures and spins are r²SCAN's, and a hybrid too can misplace such a shell. At a charge of −1 the extra electrons spread widely from each of the search's usual starting structures that settled in PBEsol, whose conduction band lies too low. So four distorted starting structures were relaxed again at a k-point where that band lies 0.32 eV higher. None gave a settled structure with those electrons localised in the gap. A DX centre isn't ruled out.", "The remaining notes are on the crystal's structure and ground state.", "The crystal lies 23 meV per atom above another structure of this formula, a measured one (COD 1538744) in space group P6_3mc."]}, "run_times": {"this_property": ["Our DFT code, r²SCAN single point, 2 runs (4 atoms): 4 s (144 k-points) and 6 s (486 k-points) on 4 vCPUs (AMD EPYC).", "Our DFT code, r²SCAN single point with band energies, 3 runs (4 atoms): from 3 s (144 k-points, bands at 21 k-points) to 7 s (144 k-points, bands at 65 k-points) on 4 vCPUs (AMD EPYC), summing to 15 s.", "Our DFT code, HSE06 single point with band energies (4 atoms, 196 k-points, bands at 2 k-points): 23 s on 16 vCPUs (AMD EPYC).", "Our DFT code, r²SCAN DFPT Γ-point phonons, permittivity and Born charges with their ground state (4 atoms, 196 k-points, 600-point k-mesh for the density and further k-points of its own for the field's response): 49 s on 4 vCPUs (AMD EPYC).", "pydefect, finite-size charge corrections, 16 runs: 2 to 3 s each on 4 vCPUs, summing to 36 s.", "Its runs, timed or not, include those on the perfect crystal, and the semilocal search for the defect's structures."]}}